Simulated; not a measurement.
{"fragment": "Al(C2H5)2I", "formula": "AlC4H10I", "face": "Al₃Ta(110)", "about": "Part of a network of reactions for the thermal atomic layer deposition of Al3Ta on itself. The slab was cut from the crystal at rev-vdW-DF2's lattice (a = 3.846, c = 8.550 Å), and is 8.1 Å thick, with its lowest 57% of atoms held and Al outermost. In rev-vdW-DF2 it had the lowest surface energy of 23 endings of 9 low-index faces that aren't polar, each in its smallest cell, at chemical potentials midway between those of the film's equilibria with its two neighbouring solids. In rev-vdW-DF2's tests of this slab with Cl, CO and an adatom, a finer k-mesh than the energies' moved an energy of adsorption by up to 0.01 eV (0.7%), a wider cell (where the site was the same) by 0.01 eV (0.6%), and more held layers by 0.04 eV (2.3%), where the percentages are of those energies' mean size.", "method": "Plane-wave PAW DFT. rev-vdW-DF2 made the structures and vibrations, from starts that learned potentials proposed, and r²SCAN+rVV10, optB88-vdW and RPBE are single points on those structures. optB88-vdW is close kin to rev-vdW-DF2, so their agreement shows little, and RPBE has no dispersion, so it binds large fragments too weakly. A star marks what is adsorbed. Each fragment is alone in its cell on a clean face, where a film that grows is crowded and rough. Energies are electronic, with no zero-point energy unless they say so. The slab is Al66Ta18, with its lowest 48 atoms held, in a cell of 1.40 nm² by 27.5 Å, with a dipole correction. Its k-mesh is 2×2 shifted for structures and 3×3 for energies, which are extrapolated from a Gaussian smearing of 0.2 eV. Each energy had a search for lower electronic states. rev-vdW-DF2's also tested for a magnet, and the other methods have spin only where it found one. Free molecules and solids were relaxed in rev-vdW-DF2 too, in cells and meshes of their own, and each method has one cutoff for them and the slab. Atoms count as bonded within 1.22 times the sum of their covalent radii plus 0.1 Å, and hollows of different stacking aren't told apart. Wavenumbers are with the slab held still, so by the reduced mass the stretch of a bond to one of its atoms is too low, by up to about half where that atom is much the lighter.", "search": "The learned potential PET-MAD relaxed 112 starts, which were made by docking it at random sites. It then tried 96 changes to the lowest. Another learned potential relaxed 144 more starts. DFT relaxed 5 of the proposed structures.", "known_errors": ["Against 9 binding energies of H, O and small molecules on Ru, Rh and Ir, derived from measurements, the mean absolute error was 0.33 eV (29% of the mean size) in rev-vdW-DF2, 0.49 (43%) in r²SCAN+rVV10, 0.33 (29%) in optB88-vdW and 0.29 (25%) in RPBE. In rev-vdW-DF2, all of them were too strong. RPBE's error is mostly that of NH₃ and two alkanes, which it binds too weakly or not at all. In rev-vdW-DF2, 7 differences between them of over 0.2 eV (0.61 on average) were 25% off, and 100% had the right sign. So rev-vdW-DF2 missed our pass mark (0.2 eV and 25%, with differences under 50% off and 85% right in sign). Trends between faces are barely tested. No measured case had a halogen, a precursor or a large ligand, or was on Mo or a compound.", "In all 26 whole reactions that were checked against tabulated enthalpies (of metal halides, carbonyls and RuO₄), all four methods put the way from the gaseous precursor to the film too far uphill, by a mean 1.6 to 1.9 eV a molecule (47% to 57% of the mean size). Their spread doesn't show this error, and how it's shared among the steps is unknown.", "A random 75 early fragments were searched again, about three times as hard and from another seed. In rev-vdW-DF2 that found a state over 0.1 eV lower (3% of a mean formation energy) in 6 of them, by at most 0.8 eV. The larger ones among them had had about 50 to 65 starts on PET-MAD, where later ones have 112."], "first_starts_that_became_something_else_on_PET-MAD": {"Al(C2H5)I* + C2H5*": 8, "Al(C2H5)2* + I*": 1}, "adsorption_energy_eV": {"reaction": "Al(C2H5)2I(g) → Al(C2H5)2I*", "rev-vdW-DF2": -1.79, "r²SCAN+rVV10": -1.94, "optB88-vdW": -1.77, "RPBE": -0.58, "range": "1.36 eV, 89% of their mean size (0.17 eV without RPBE)", "signs": "agree"}, "formation_energy_eV": {"reaction": "Al(solid) + 4 CH4(g) + HI(g) → Al(C2H5)2I* + 3.5 H2(g)", "rev-vdW-DF2": 0.04, "r²SCAN+rVV10": 0.16, "optB88-vdW": -0.15, "RPBE": 1.64, "range": "1.79 eV, 360% of their mean size (0.31 eV without RPBE)", "signs": "differ"}, "desorption": {"about": "Whole, by detailed balance with an ideal gas, assuming that every collision sticks with no barrier, on 15 sites a nm². It may react sooner. The adsorbate's atoms vibrate harmonically on a rigid slab, with imaginary modes and those under 50 cm⁻¹ raised to that, which understates the entropy of what is loosely bound.", "°C": [200, 300, 400], "rev-vdW-DF2_zero_point_change_on_adsorbing_eV": -0.0, "free_energy_of_adsorption_at_10_Pa_eV": {"rev-vdW-DF2": [-0.38, -0.09, 0.19], "r²SCAN+rVV10": [-0.53, -0.25, 0.04], "optB88-vdW": [-0.36, -0.07, 0.21]}, "log10_rate_constant_per_s": {"rev-vdW-DF2": [-0.3, 2.9, 5.1], "r²SCAN+rVV10": [-1.9, 1.5, 3.9], "optB88-vdW": [-0.1, 3.1, 5.3], "range": [1.8, 1.6, 1.4]}, "unbound_at_this_structure_or_too_weakly_bound_for_a_rate_in": ["RPBE"]}, "in_rev-vdW-DF2": {"bonded": "Al to 3 Al and 1 Ta; C to 1 Al; I to 1 Al", "bonds_to_the_slab_Å": {"Al1–Al(s)": [2.7, 2.93, 3.09], "Al1–Ta(s)": [2.77], "C9–Al(s)": [2.13], "I16–Al(s)": [2.79]}, "own_bonds_Å": {"Al1–C2": 2.0, "C2–C5": 1.53, "Al1–C9": 2.39, "C9–C12": 1.54, "Al1–I16": 2.82}, "bader_charge_e": -0.87, "bader_charges_e": {"Al1": 1.39, "C2": -0.64, "C5": 0.03, "C9": -0.79, "C12": 0.02, "I16": -0.72}, "work_function_eV": {"clean": 4.01, "with_it": 4.07}, "d_band_centre_of_the_bonded_atoms_when_clean_eV": 0.47, "largest_move_of_a_slab_atom_Å": 0.23, "wavenumbers_cm-1": "13 40 50 68 87 91 105 115 143 152 191 200 213 222 262 324 382 518 547 573 870 892 932 936 971 994 1164 1168 1191 1206 1355 1360 1372 1384 1426 1441 1447 1454 2868 2869 2899 2914 2917 2928 2970 2977 2978 2997", "poses_and_their_eV_above_it_on_the_structures_mesh": [["Al to 3 Al and 1 Ta; C to 1 Al; I to 1 Al", 0.0], ["Al to 4 Al and 1 Ta; C to 1 Al; I to 1 Al", 0.0]], "structure_Å": "Al1 0.00 0.00 1.54; C2 -1.48 0.06 2.88; H3 -2.20 0.83 2.55; H4 -2.02 -0.90 2.71; C5 -1.17 0.22 4.36; H6 -0.70 1.19 4.58; H7 -0.48 -0.56 4.72; H8 -2.08 0.16 4.98; C9 1.22 1.89 2.35; H10 1.12 1.06 3.08; H11 2.30 2.11 2.45; C12 0.39 3.08 2.84; H13 0.58 3.31 3.90; H14 -0.69 2.90 2.74; H15 0.61 3.99 2.26; I16 1.58 -1.95 2.82; Ta(s) -0.09 -0.23 -1.22; Al(s) 1.31 -2.39 0.08; Al(s) -1.48 1.93 -0.10; Al(s) 1.33 1.95 0.22"}, "doubts": ["Some of these results are doubtful; see the notes after them."], "notes_on_the_results": {"doubts": ["In DFT 2 of its 5 starts didn't stay whole, and the lowest of those became Al(C2H5)I* + C2H5*, so this minimum may be a high and short-lived one, whose energy is no guide to how strongly the face binds it."]}, "run_times": ["a search for a fragment's poses with the learned potential PET-MAD (100 atoms): 975 s on 16 vCPUs (AMD EPYC).", "relaxations with a learned potential, and not DFT (100 atoms): 27 s on one shared H100.", "rev-vdW-DF2 relaxation of a slab, 6 runs (84 to 100 atoms): 35 to 923 s each on 16 vCPUs (AMD EPYC, Intel Xeon).", "rev-vdW-DF2 single point on a slab, with a search for lower electronic states, 3 runs (84 to 100 atoms): 17 to 440 s each on 16 vCPUs (AMD EPYC, Intel Xeon).", "r²SCAN+rVV10 single point on a slab, with a search for lower electronic states, 2 runs (84 to 100 atoms): 101 to 508 s each on 16 vCPUs (AMD EPYC, Intel Xeon).", "optB88-vdW single point on a slab, with a search for lower electronic states, 2 runs (84 to 100 atoms): 38 to 227 s each on 16 vCPUs (AMD EPYC, Intel Xeon).", "RPBE single point on a slab, with a search for lower electronic states, 2 runs (84 to 100 atoms): 43 to 153 s each on 16 vCPUs (AMD EPYC, Intel Xeon).", "rev-vdW-DF2 force constants of an adsorbate by finite differences in the DFT code, 3 runs (100 atoms): 563 to 1,082 s each on 16 vCPUs (AMD EPYC, Intel Xeon)."]}